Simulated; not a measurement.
{"film": "amorphous In–Ga–Zn oxide (In:Ga:Zn = 2:1:1)", "defect": "one added H", "method": "Plane-wave PAW DFT in VASP 6.6.1, with the potentials In_d, Ga_d_GW, Zn, O and H, at 450 eV, in a periodic amorphous cell of about 72 metal atoms, made self-consistent at the one k-point (¼, ¼, ¼). Each run begins with a rough one in PBEsol, which in a charged cell gives a BRMIX warning, as it starts from neutral atoms. Every run is a single point at a structure that r²SCAN relaxed in our DFT code, in a cell that a learned potential had quenched. A defect's structure is a minimum from a search about one site. It needn't be the lowest there, nor its charge the stable one. The cell has one defect for about 100 O, and a uniform background cancels any charge. Its O are matched to the perfect film's by the least movement, which also names any vacant site, and a distance from the defect is from the nearest of that site and its H. r²SCAN and LAK are meta-GGAs, and HSE06 is a screened hybrid. A shift is a core electron's binding energy, as XPS sees it, less its element's mean in the perfect cell. An initial-state shift has no hole, and is that of the depth of r²SCAN's 1s level, for the metals too. A shift with the hole comes from the cost in total energy of taking an electron from one atom's O 1s, In 3d, Ga 2p or Zn 2p shell and out of the cell, while the valence electrons relax, without spin, and the atoms and the other core electrons are held. That cost less the 1s level's depth is set against its mean over eight O, or two atoms of that metal, drawn at random from the perfect cell, and the difference is added to the initial-state shift. A defect's cell is aligned with the perfect one on the levels of the half of the atoms that lie furthest from the defect. The atoms described are any hydroxyl's O, the nearest metal to any H on metal and, where electrons are trapped, the nearby metal or pair of metals whose spheres gain most s electrons in r²SCAN. Beside an H, those must also match the metals that hold the electrons in our DFT code. If that leaves no O or no metal, the most changed one is added, which is that within 4 Å whose 1s level the defect moves most, up or down. In, Ga and Zn count as bonded to O within 2.65, 2.35 and 2.5 Å, and to H within 2.45, 2.2 and 2.25, and H to O within 1.3.", "film's_making": "The film is modelled by 8 cubic, periodic and stoichiometric cells of 171 atoms, with no surface and no hydrogen of their own. A learned potential cooled each from a melt, at 10 K/ps from 1,900 to 700 K, at no pressure. r²SCAN relaxed the cells to zero pressure, though a cube keeps a shear stress of about 1 GPa, and aged them: it put a vacancy (neutral, and +2) or a proton at each O, or a hydride beside each metal atom, relaxed, undid that and relaxed again, and kept any form that was over 0.04 eV lower with no O–O or metal–metal bond. A wider search can still find lower ones. A sputtered or ALD film isn't made so, and its structure may differ.", "known_errors": "An initial-state shift can have the wrong sign beside a defect: in our first 450 or so defects, r²SCAN's hole added 0.4 to 1.0 eV at a hydroxyl, and took 0.3 to 1.0 eV from a metal with trapped electrons, 0.2 ± 0.1 from a hydride's metal and 0.1 ± 0.2 from an O beside a vacancy. Beside a charged defect that was alone, with no free carriers, the shifts would be roughly 0.2 eV higher for each positive charge and lower for each negative one, which can be 100% of them, and that isn't added. The few drawn atoms leave the zero of the shifts with a hole unsure by about 0.04 eV, or 8% of a shift of 0.5 eV. In five defects' cells, a cutoff of 600 eV or four k-points moved r²SCAN's shifts by at most 0.01 eV, or 2% of their mean size. Between gases, such shifts were within about 5% of those of PySCF with all electrons, though each metal had only two or three gases. No larger cell was tried, and no second code has repeated a film.", "lab_check": "Against hydroxyls' measured O 1s shifts in eight crystalline hydroxides and oxyhydroxides, r²SCAN's were 14% (0.16 eV) off on average, mostly too small, which passes our bar of 25%. LAK's and HSE06's were 12% off. In amorphous InGaZnO₄, ZnGa₂O₄ and ZnAl₂O₄, seven separations of O 1s from a metal's line, less the same in that metal's own oxide, were 92% (0.23 eV) off in r²SCAN, which misses that bar, though the sources themselves scatter by 0.1 to 0.3 eV. The shifts of metal–metal bonds in GaSe and InSe had the right sign and were 33% too small, but are too few for a test. No shift at a vacancy or a hydride was checked.", "series": "XPS shifts: added H atoms in amorphous In–Ga–Zn oxide (In:Ga:Zn = 2:1:1)", "cell": {"name": "cell 2, site 155", "atoms_with_no_defect": "In36 Ga18 Zn18 O99", "side_Å": 13.01, "film's_density_g/cm³": 6.1}, "charge": "+1", "hydrogen_is": "a hydroxyl", "atoms_within_4_Å_of_the_defect_or_described_below,_by_their_numbers_in_this_cell,_xyz_in_Å": "H 171: 0.00 0.00 0.00; O 76: -0.25 0.91 0.26; O 127: 0.20 -1.46 -1.35; In 23: 1.20 2.12 -0.81; Ga 46: 0.83 -2.47 0.13; In 9: -1.90 1.41 -1.38; O 155: -0.25 -2.13 1.72; O 103: 2.26 -1.41 0.67; Ga 51: 0.70 -0.19 -2.69; In 15: -2.20 -1.31 1.24; In 8: 0.06 1.50 2.44; O 158: -2.94 0.08 -0.14; O 113: -0.19 1.51 -2.53; O 167: 2.25 0.67 -1.80; O 147: -2.01 -2.53 -0.49; O 110: 1.87 2.41 1.25; O 125: -1.54 -0.03 2.95; Ga 52: -1.42 -2.28 -2.22; O 151: 1.33 0.13 3.41; In 7: 3.63 -0.28 -0.44; Zn 70: 2.53 -1.28 2.55; O 146: -0.79 -1.02 -3.67; O 73: -2.73 2.89 -0.27; O 164: -0.59 3.38 2.02", "atoms": [{"line": "O 1s of atom 76", "is": "a hydroxyl's O", "neighbours_(and_how_many_O_each_metal_has)": "In at 2.18 Å (5 O), In at 2.28 Å (6 O), In at 2.38 Å (5 O); H at 0.977 Å", "from_the_defect_Å": 0.98, "in_the_perfect_film": "In at 2.07 Å (5 O), In at 2.15 Å (6 O), In at 2.17 Å (5 O)", "moved_from_there_Å": 0.12, "initial-state_shift_in_r²SCAN_eV": 1.18, "of_which_the_change_from_the_perfect_film_eV": 1.62, "shift_with_the_hole_eV": {"r²SCAN": 1.74, "LAK": 1.92, "HSE06": 1.78}}, {"line": "In 3d of atom 23", "is": "the most changed metal within 4 Å", "neighbours": "O at 2.04, 2.04, 2.18, 2.18 and 2.29 Å; nearest metal Zn at 2.92 Å", "from_the_defect_Å": 2.57, "in_the_perfect_film": "O at 2.06, 2.07, 2.07, 2.20 and 2.36 Å; nearest metal Zn at 2.92 Å", "moved_from_there_Å": 0.16, "initial-state_shift_in_r²SCAN_eV": 0.55, "of_which_the_change_from_the_perfect_film_eV": 0.45, "shift_with_the_hole_eV": {"r²SCAN": 0.49, "LAK": 0.52, "HSE06": 0.53}}], "other_atoms_within_4_Å": {"columns": "the atom (and its neighbours), its distance from the defect in Å, its initial-state shift in r²SCAN, and the change in that from the perfect film, in eV", "rows": ["O 127 (Ga3) 2.00 0.35 0.23", "Ga 46 (4 O) 2.61 0.46 0.13", "In 9 (5 O) 2.74 0.14 0.38", "O 155 (In2GaZn) 2.75 -0.06 -0.03", "O 103 (InGaZn) 2.75 0.29 -0.06", "Ga 51 (5 O) 2.79 0.41 0.14", "In 15 (6 O) 2.84 -0.33 0.04", "In 8 (6 O) 2.87 0.21 0.29", "O 158 (In3Zn) 2.94 -0.06 0.13", "O 113 (In3Ga) 2.95 0.68 0.30", "O 167 (In2GaZn) 2.96 0.45 0.10", "O 147 (In2Ga) 3.27 -0.80 -0.01", "O 110 (In2GaZn) 3.29 0.17 0.14", "O 125 (In3Ga) 3.33 0.46 0.06", "Ga 52 (5 O) 3.48 -0.07 0.06", "O 151 (In3Zn) 3.66 0.19 0.09", "In 7 (5 O) 3.66 0.17 -0.03", "Zn 70 (4 O) 3.82 0.37 -0.02", "O 146 (In2Ga2) 3.89 0.40 0.12", "O 73 (In3) 3.98 -0.26 0.12", "O 164 (InZn2) 3.98 -0.46 0.04"]}, "initial-state_shifts_in_r²SCAN_of_the_cell's_98_O_other_than_a_hydroxyl's": {"mean_change_from_the_perfect_film_of_the_13_within_4_Å_eV": 0.09, "greatest_eV": {"here": 1.19, "at_the_same_sites_in_the_perfect_film": 1.22}, "number_over_+0.8_eV": {"here": 1, "at_the_same_sites_in_the_perfect_film": 1}}, "rough_addition_to_the_shifts_beside_the_defect_if_it_were_alone,_with_no_background_or_free_carriers,_as_a_point_charge_in_the_film's_calculated_static_permittivity_eV": 0.19, "mean_seconds_for_one_hole_on_16_vCPUs,_with_the_last_two_starting_from_r²SCAN's_orbitals": {"the start in PBEsol": 317, "r²SCAN": 486, "LAK": 670, "HSE06": 3575}, "run_times": ["r²SCAN ground state, with core levels and field gradients, in VASP, 2 runs (171 to 172 atoms): 487 to 670 s each on 16 vCPUs (AMD EPYC).", "single points with a core hole in r²SCAN, then LAK, then HSE06, in VASP, 2 runs (172 atoms): 4,575 to 5,525 s each on 16 vCPUs (AMD EPYC).", "LAK ground state, with core levels and field gradients, in VASP (172 atoms): 970 s on 16 vCPUs (AMD EPYC).", "HSE06 ground state, with core levels and field gradients, in VASP (172 atoms): 2,934 s on 16 vCPUs (Intel Xeon)."]}